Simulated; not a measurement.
{"formula": "Ba3Au3Zn2", "space_group": "Cmcm", "property": "electric field gradients and quadrupole couplings", "method": {"name": "r²SCAN", "program": "dft", "known_error": "These runs use's own PAW data, which differ from the ground state's."}, "notes": ["The gradients are for atoms at rest. Vzz is the tensor's principal value of largest size. A coupling is the size of eQVzz/h, for the isotope's tabulated quadrupole moment Q (Stone, IAEA, INDC(NDS)-0833, 2021). A site's number counts its element's sites in the structure's order.", "Spin–orbit coupling is left out, which can move the gradients at and beside Au. In our tests it moved some heavy elements' by next to nothing, and Bi's in Bi₂Se₃ by over half."], "caution": "Some of these results are doubtful; see the notes after them.", "structure": {"cell": {"a": 4.625, "b": 12.026, "c": 17.039}, "sites": [["Ba", "4c", 0, 0.0824, 0.25], ["Ba", "8f", 0, 0.3741, 0.092], ["Au", "4c", 0, 0.7815, 0.25], ["Au", "8f", 0, 0.0924, 0.0559], ["Zn", "8f", 0, 0.334, 0.6134]], "relaxed_in": "r²SCAN", "starting_structure": "a calculated one from the Alexandria database"}, "values": {"sites": {"Ba1": {"Vzz_1e21_V_per_m2": -5.21, "asymmetry": 0.12, "isotope": "137Ba", "quadrupole_coupling_size_MHz": 29.8, "highest_NQR_line_MHz": 14.9}, "Ba2": {"Vzz_1e21_V_per_m2": -4.76, "asymmetry": 0.52, "isotope": "137Ba", "quadrupole_coupling_size_MHz": 27.2, "highest_NQR_line_MHz": 14.2}, "Au1": {"Vzz_1e21_V_per_m2": -25.7, "asymmetry": 0.51, "Vzz_axis": "along c", "isotope": "197Au", "quadrupole_coupling_size_MHz": 340, "highest_NQR_line_MHz": 177}, "Au2": {"Vzz_1e21_V_per_m2": 24.8, "asymmetry": 0.02, "Vzz_axis": "at 85° to its shortest bond (to Zn)", "isotope": "197Au", "quadrupole_coupling_size_MHz": 327, "highest_NQR_line_MHz": 164}, "Zn": {"Vzz_1e21_V_per_m2": 6.71, "asymmetry": 0.1, "isotope": "67Zn", "quadrupole_coupling_size_MHz": 19.8, "highest_NQR_line_MHz": 5.92}}}, "ground_state": {"method": "r²SCAN", "program": "dft", "energy_above_hull_meV_per_atom": 26, "magnetic_order": "none"}, "notes_on_the_results": {"notes": ["By Löwdin's projections in the DFT code, Au1's d orbitals hold 9.74 electrons, and dxy + dx²−y² − (dxz + dyz)/2 − dz² is +0.01, with z along the axis of Vzz; Au2's d orbitals hold 9.73 electrons, and dxy + dx²−y² − (dxz + dyz)/2 − dz² is 0.00, with z along the axis of Vzz. These counts move charge from anions to cations, so they compare only between sites with like neighbours, and to about 0.03 electron. A positive imbalance makes Vzz more positive, but uneven p orbitals, which aren't counted, often outweigh it.", "The gradient at Au1 and Au2 is less sure than the known error says. Those of linear gold(I) were 11 to 38% too small, and those of square-planar gold(III) up to 1.9 mm/s off, most of all where the measured one is near zero.", "At Ba1, Ba2 and Zn, a coarser mesh of k-points may change the gradient by up to a quarter, or by 0.04 × 10²¹ V/m² where it is small."]}, "run_times": {"this_property": ["r²SCAN single point with electric field gradients (16 atoms, 480 k-points): 64 s on 4 vCPUs (AMD EPYC).", "r²SCAN single point with electric field gradients on a coarser k-mesh as a check (16 atoms, 192 k-points): 70 s on 4 vCPUs (Intel Xeon).", "r²SCAN single point (16 atoms, 192 k-points): 32 s on 16 vCPUs (AMD EPYC).", "Together these used 17 vCPU-minutes."]}}